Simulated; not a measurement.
{"case": "O in place of C at the interface of TiC(111) on 4H-SiC(000-1)", "method": "The results below are calculated by density functional theory, and not measured. Each follows the name of its functional. The learned potential PET-MAD relaxed 81 starting structures. From its lowest, undistorted sites and displacements of the best, r²SCAN in our DFT code (PAW, 500 eV, Gaussian smearing of 0.1 eV) relaxed 14 to 0.02 eV/Å on a shifted 4×4 k-mesh, and gave the listed sites' values on 8×8. The slab has a dipole correction. Its two ends are held, at the distance that PET-MAD's relaxation or else the clean cell gave, unless r²SCAN's stress across it was over 0.3 GPa and so reset that. HSE06, also in our DFT code, ran on the whole cell at r²SCAN's structures. Its value is its difference from r²SCAN on 5×5, added to r²SCAN's. Taking that on 4×4 instead moves the energies and shifts that are given by up to 0.04 eV. For 4 of HSE06's sites our DFT code warned that a state with a gap or unpaired electrons might lie lower, which wasn't pursued. Band edges are the bulk crystal's in the same functional, placed in the cell by the potential at its atoms. For the lower density, only each region's lowest site, and any undistorted rival of a distorted one, were relaxed again by r²SCAN in a wider cell, with spin where they had it and values on 3×3. The meshes leave a change of under about 0.03 eV between the densities unresolved. A site has spin only where a moment is given. Nothing has spin–orbit coupling.", "check_against_measurements": "Too few measurements were found to check this method on compounds: r²SCAN missed 5 measured shifts of the barrier, all but one by hydrogen at an unknown density, by 0.06 eV (root mean square), against 0.14 eV for guessing no change. At contacts on Si and Ge the same method failed its checks of both segregation energies and shifts. No measurement tested a segregation or partition energy at a contact on a compound, which site is lowest, the barriers themselves, or any value in HSE06 or at the lower density.", "numerical_checks": "In 24 cases at contacts, r²SCAN single points in VASP came within 0.08 eV of our DFT code's for one segregation energy each and any shift, and a finer k-mesh moved those by up to 0.04 eV. A longer search found no lower site for that energy but for a form of Se in Si that only a dense sheet can take. A slab thinner by a fifth moved four dopants' energies at one contact by up to 0.07 eV from the semiconductor's interior and 0.13 eV from the metal's.", "limits": "This is one ordered interface at 0 K, with one dopant atom in each cell. It has no steps, dislocations, vacancies, clusters or second phases, which can dominate a real sample, and nothing tests whether so much of the dopant would dissolve.", "interface": "Calculated figures here are r²SCAN's, unless another method is named. TiC (rock salt, space group Fm-3m, with a = 4.33 Å before straining) is laid with its (111) face on 4H-SiC(000-1), and its [−1 0 1] direction along the semiconductor's [1 1 −2 0]. The semiconductor has r²SCAN's own lattice, and the contact is strained to fit it, by +0.6% both along that direction and across it. That leaves it under a mean tension of 2.2 GPa, which a relaxed film lacks. That stress lowers a dopant's energy inside the contact by about 0.07 eV for each 5 Å³ that it adds, and does the opposite for one that shrinks the crystal. This orientation was picked because it fits a small cell, and needn't be the one in which a real film grows. The 4H-SiC ends in a plane of 4 C. The next plane has 4 Ti, and the one over it 4 C. The bonds from the semiconductor to the contact, up to 1.2 times the sum of the covalent radii, are 12 C–Ti of 2.45 Å and 12 Si–Ti of 2.94 Å. The slab has 23 Å of the semiconductor under 16 Å of the contact. The contact's far face is held on the strained crystal's sites, and is bare. Hydrogen closes every bond of the semiconductor's far face. A thick or doped crystal would screen the semiconductor's polarisation, but this slab doesn't, so an electron's energy rises by 0.025 eV for each Å of depth. The learned potential PET-MAD searched over where the contact begins and how the two lie, and r²SCAN relaxed 3 of its lowest structures. The lowest of those was taken, with chemical potentials in the middle of their range. Short anneals with that potential then found no lower arrangement of the same atoms. The search may have missed a lower structure, and kept only abrupt ones, so any mixing or further reaction of the two crystals is left out. The structure wasn't compared with a measured one.", "definitions": "The segregation energy is that of the cell with O on the lowest site found at the interface, less that with it on the lowest found in one side's interior, both in place of C. It is negative where the dopant prefers the interface, which reaches from about 3.6 Å under the boundary to 3.9 Å over it. The boundary is the height at which 4H-SiC, below, meets TiC. The energies in sites count from that lowest site at the interface. Every cell is neutral and has one dopant, so in an interior too the dopants form a sheet. Its carriers can pass to the other side, 1 to 2 nm away, so that reference isn't a bulk crystal's at a set Fermi level. The shift is the doped cell's barrier for electrons less the clean cell's, from the electrostatic potential at the deep atoms of each side, so that it includes any band bending in the first 1 to 2 nm. The barrier for holes changes by as much the other way. A barrier lies between the Fermi level and a band edge of bulk 4H-SiC, and is negative where the Fermi level is in that band. It wasn't tried in place of Si or Ti or as an interstitial, where it may lie lower.", "warnings": ["Some of these results are doubtful; see the notes after them."], "dopant_density_in_1e14_per_cm2": 3.05, "segregation_energy_eV": {"from the interior of 4H-SiC": {"r2SCAN": -3.02, "HSE06": -2.73}, "from the interior of TiC": {"r2SCAN": 1.1, "HSE06": 1.25}}, "electron_barrier_shift_eV": {"r2SCAN": 0.08, "HSE06": 0.15}, "lowest_site_at_the_interface": {"relaxed_in": "r2SCAN", "place": "the second atomic layer of TiC", "sort": "in place of C", "height_over_the_boundary_A": 1.9, "neighbours": "6 Ti at 2.12 to 2.28 Å", "replaces_atom": 56}, "partition_energy_eV": {"inside TiC less inside 4H-SiC": {"r2SCAN": -4.12, "HSE06": -3.98}}, "barriers_eV": {"r2SCAN": {"clean": {"for electrons": 0.42, "for holes": 2.18}, "doped": {"for electrons": 0.5, "for holes": 2.1}}, "HSE06": {"clean": {"for electrons": 0.42, "for holes": 2.72}, "doped": {"for electrons": 0.57, "for holes": 2.57}}}, "at_a_lower_density_in_r2SCAN": {"dopant_density_in_1e14_per_cm2": 0.76, "segregation_energy_eV": {"from the interior of 4H-SiC": -3.77, "from the interior of TiC": 1.38}, "electron_barrier_shift_eV": 0.0, "neighbours_at_the_interface": "6 Ti at 2.08 to 2.35 Å"}, "sites": [{"relaxed_in": "r2SCAN", "place": "the interior of 4H-SiC", "sort": "in place of C", "height_over_the_boundary_A": -13.3, "neighbours": "2 Si at 1.70 to 1.77 Å", "replaces_atom": 37, "counts_as_the_interface": false, "energy_eV": {"r2SCAN": 3.02, "HSE06": 2.73}, "raises_the_upper_ends_levels_against_the_lowers_by_eV": {"r2SCAN": -0.3}}, {"relaxed_in": "r2SCAN", "place": "the interior of 4H-SiC", "sort": "in place of C", "height_over_the_boundary_A": -10.7, "neighbours": "2 Si at 1.70 to 1.77 Å", "replaces_atom": 48, "counts_as_the_interface": false, "energy_eV": {"r2SCAN": 3.03}}, {"relaxed_in": "r2SCAN", "place": "the fifth atomic layer of 4H-SiC", "sort": "in place of C", "height_over_the_boundary_A": -5.7, "neighbours": "2 Si at 1.70 to 1.77 Å", "replaces_atom": 54, "counts_as_the_interface": false, "energy_eV": {"r2SCAN": 3.03}}, {"relaxed_in": "r2SCAN", "place": "the third atomic layer of 4H-SiC", "sort": "in place of C", "height_over_the_boundary_A": -3.7, "neighbours": "3 Si at 1.88 Å", "replaces_atom": 52, "counts_as_the_interface": true, "energy_eV": {"r2SCAN": 3.21, "HSE06": 3.06}, "electron_barrier_shift_eV": {"r2SCAN": -0.53, "HSE06": -0.43}}, {"relaxed_in": "r2SCAN", "place": "the first atomic layer of 4H-SiC", "sort": "in place of C", "height_over_the_boundary_A": -1.2, "neighbours": "3 Si at 1.75 to 2.35 Å and 1 Ti at 2.42 Å", "replaces_atom": 50, "moved_off_that_site_A": 0.5, "counts_as_the_interface": true, "energy_eV": {"r2SCAN": 2.49}, "electron_barrier_shift_eV": {"r2SCAN": -0.21}}, {"relaxed_in": "r2SCAN", "place": "the second atomic layer of TiC", "sort": "in place of C", "height_over_the_boundary_A": 1.9, "neighbours": "6 Ti at 2.12 to 2.28 Å", "replaces_atom": 56, "counts_as_the_interface": true, "energy_eV": {"r2SCAN": 0.0, "HSE06": 0.0}, "electron_barrier_shift_eV": {"r2SCAN": 0.08, "HSE06": 0.15}}, {"relaxed_in": "r2SCAN", "place": "the interior of TiC", "sort": "in place of C", "height_over_the_boundary_A": 9.4, "neighbours": "6 Ti at 2.20 to 2.23 Å", "replaces_atom": 113, "counts_as_the_interface": false, "energy_eV": {"r2SCAN": -1.1, "HSE06": -1.25}}], "change_in_an_electrons_potential_energy": {"about": "In r²SCAN, with the dopant on that lowest site: the median over the other atoms in slices of 4 Å, against the deep atoms of 4H-SiC.", "height_over_the_boundary_A": [-24, -22, -18, -15, -10, -5, -2, 2, 6, 10, 14, 17], "eV": [0.0, 0.0, 0.0, 0.0, 0.0, 0.0, 0.0, -0.09, -0.08, -0.09, -0.07, -0.06]}, "structures": {"about": "Cartesian positions in Å, both relaxed in r²SCAN. The doped one has the lowest site at the interface, and began from PET-MAD's relaxed structure. Atoms count from 1.", "cell": [[6.1552, 0.0, 0.0], [3.0776, 5.3306, 0.0], [0.0, 0.0, 55.5442]], "boundary_z": 32.15, "held_atoms": [6, 7, 14, 15, 22, 23, 30, 31, 33, 34, 35, 36, 118, 119, 125, 126, 132, 133, 139, 140], "clean": ["Si 9.221 5.322 15.537", "C 9.221 5.321 13.645", "Si 4.604 0.879 13.018", "C 4.604 0.879 11.133", "Si 3.065 1.767 10.498", "C 3.064 1.767 8.605", "Si 4.603 0.878 7.989", "C 4.605 0.880 16.171", "Si 7.683 2.657 15.537", "C 7.682 2.656 13.645", "Si 6.143 3.545 13.018", "C 6.142 3.544 11.133", "Si 4.604 4.432 10.498", "C 4.603 4.432 8.604", "Si 6.142 3.543 7.989", "C 6.144 3.545 16.171", "Si 6.144 5.322 15.537", "C 6.143 5.321 13.645", "Si 1.527 0.879 13.018", "C 1.526 0.879 11.133", "Si 6.142 1.767 10.498", "C 6.142 1.767 8.605", "Si 1.525 0.878 7.989", "C 1.528 0.880 16.171", "Si 4.605 2.657 15.537", "C 4.604 2.656 13.645", "Si 3.065 3.545 13.018", "C 3.065 3.544 11.133", "Si 7.681 4.432 10.498", "C 7.681 4.432 8.604", "Si 3.064 3.543 7.989", "C 3.066 3.545 16.171", "H 4.603 0.879 6.500", "H 6.142 3.544 6.500", "H 1.525 0.878 6.500", "H 3.064 3.544 6.500", "C 3.067 1.769 18.684", "Si 4.606 0.880 18.057", "C 4.606 4.434 18.684", "Si 6.145 3.545 18.056", "C 6.145 1.769 18.684", "Si 1.528 0.880 18.056", "C 7.683 4.434 18.684", "Si 3.067 3.545 18.057", "Si 9.224 5.324 25.614", "C 9.223 5.323 23.723", "Si 4.607 0.881 23.095", "C 4.606 0.881 21.210", "Si 3.068 1.769 20.576", "C 4.610 0.883 31.307", "Si 3.072 1.772 30.651", "C 3.070 1.770 28.759", "Si 4.608 0.882 28.135", "C 4.608 0.882 26.249", "Ti 7.701 2.667 32.985", "C 3.080 1.777 34.070", "Ti 6.160 3.555 35.390", "C 7.698 2.666 36.597", "Ti 4.620 4.443 37.843", "Si 7.685 2.658 25.614", "C 7.685 2.658 23.723", "Si 6.146 3.546 23.095", "C 6.145 3.546 21.210", "Si 4.606 4.434 20.576", "C 6.149 3.548 31.307", "Si 4.611 4.437 30.651", "C 4.608 4.436 28.759", "Si 6.147 3.547 28.135", "C 6.147 3.547 26.249", "Ti 9.239 5.333 32.985", "C 4.619 4.442 34.070", "Ti 4.621 0.890 35.390", "C 9.237 5.331 36.598", "Ti 3.081 1.778 37.843", "Si 6.146 5.324 25.614", "C 6.146 5.323 23.723", "Si 1.529 0.881 23.095", "C 1.529 0.881 21.210", "Si 6.145 1.769 20.576", "C 1.532 0.883 31.308", "Si 6.150 1.772 30.651", "C 6.147 1.770 28.759", "Si 1.531 0.882 28.135", "C 1.530 0.882 26.249", "Ti 4.623 2.668 32.985", "C 6.158 1.777 34.070", "Ti 3.082 3.555 35.390", "C 4.620 2.666 36.597", "Ti 7.697 4.443 37.843", "Si 4.608 2.658 25.614", "C 4.607 2.658 23.723", "Si 3.068 3.546 23.095", "C 3.068 3.546 21.210", "Si 7.684 4.434 20.576", "C 3.071 3.548 31.308", "Si 7.689 4.437 30.651", "C 7.686 4.436 28.759", "Si 3.070 3.547 28.135", "C 3.069 3.547 26.249", "Ti 6.162 5.333 32.985", "C 7.697 4.442 34.070", "Ti 1.543 0.890 35.390", "C 6.159 5.331 36.597", "Ti 6.159 1.778 37.843", "C 1.540 0.888 39.093", "Ti 4.616 2.664 40.321", "C 3.079 3.554 39.093", "Ti 6.155 5.329 40.321", "C 4.618 0.888 39.093", "Ti 7.694 2.664 40.321", "C 6.157 3.554 39.093", "Ti 9.232 5.329 40.321", "C 6.152 1.774 41.585", "Ti 3.070 3.548 42.807", "C 4.608 2.660 44.081", "Ti 7.678 4.432 45.299", "C 3.065 3.546 46.578", "Ti 6.136 5.319 47.799", "C 7.675 4.431 49.044", "C 7.691 4.440 41.585", "Ti 1.531 0.883 42.807", "C 6.147 5.325 44.081", "Ti 6.139 1.767 45.299", "C 1.526 0.881 46.578", "Ti 4.597 2.654 47.799", "C 6.136 1.766 49.044", "C 3.075 1.774 41.585", "Ti 6.147 3.548 42.807", "C 7.685 2.660 44.081", "Ti 4.600 4.432 45.299", "C 6.142 3.546 46.578", "Ti 9.214 5.319 47.799", "C 4.597 4.431 49.044", "C 4.614 4.440 41.585", "Ti 4.608 0.883 42.807", "C 9.224 5.325 44.081", "Ti 3.061 1.767 45.299", "C 4.604 0.881 46.577", "Ti 7.675 2.654 47.799", "C 3.059 1.766 49.044"], "doped": ["Si 9.223 5.324 15.530", "C 9.222 5.323 13.638", "Si 4.605 0.880 13.009", "C 4.604 0.879 11.123", "Si 3.065 1.768 10.487", "C 3.064 1.767 8.594", "Si 4.603 0.878 7.978", "C 4.607 0.882 16.165", "Si 7.684 2.658 15.530", "C 7.683 2.657 13.638", "Si 6.144 3.546 13.009", "C 6.143 3.545 11.123", "Si 4.604 4.433 10.487", "C 4.603 4.432 8.594", "Si 6.142 3.544 7.978", "C 6.146 3.547 16.165", "Si 6.146 5.324 15.530", "C 6.144 5.323 13.638", "Si 1.528 0.880 13.009", "C 1.527 0.879 11.123", "Si 6.143 1.768 10.487", "C 6.142 1.767 8.594", "Si 1.525 0.878 7.978", "C 1.529 0.881 16.165", "Si 4.607 2.658 15.530", "C 4.605 2.657 13.638", "Si 3.067 3.546 13.009", "C 3.065 3.545 11.123", "Si 7.682 4.433 10.488", "C 7.681 4.432 8.594", "Si 3.064 3.543 7.978", "C 3.068 3.547 16.165", "H 4.603 0.879 6.489", "H 6.142 3.544 6.489", "H 1.525 0.879 6.489", "H 3.064 3.544 6.489", "C 3.070 1.771 18.680", "Si 4.608 0.882 18.051", "C 4.608 4.436 18.680", "Si 6.147 3.548 18.051", "C 6.147 1.771 18.680", "Si 1.531 0.882 18.051", "C 7.686 4.436 18.680", "Si 3.069 3.548 18.051", "Si 9.228 5.327 25.613", "C 9.227 5.326 23.721", "Si 4.610 0.884 23.093", "C 4.609 0.883 21.207", "Si 3.070 1.772 20.572", "C 4.607 0.887 31.305", "Si 3.073 1.774 30.646", "C 3.073 1.774 28.756", "Si 4.612 0.885 28.134", "C 4.612 0.885 26.248", "Ti 7.608 2.687 32.961", "O 3.072 1.773 34.011", "Ti 6.148 3.549 35.385", "C 7.696 2.656 36.584", "Ti 4.614 4.439 37.851", "Si 7.689 2.661 25.613", "C 7.688 2.661 23.721", "Si 6.149 3.549 23.093", "C 6.148 3.549 21.207", "Si 4.609 4.437 20.572", "C 6.150 3.551 31.316", "Si 4.606 4.441 30.654", "C 4.613 4.439 28.760", "Si 6.151 3.551 28.134", "C 6.150 3.550 26.248", "Ti 9.219 5.323 32.984", "C 4.595 4.442 34.094", "Ti 4.642 0.867 35.388", "C 9.224 5.325 36.595", "Ti 3.072 1.774 37.834", "Si 6.150 5.327 25.613", "C 6.149 5.326 23.721", "Si 1.533 0.884 23.093", "C 1.532 0.883 21.207", "Si 6.148 1.772 20.572", "C 1.537 0.887 31.310", "Si 6.149 1.768 30.654", "C 6.152 1.775 28.760", "Si 1.535 0.885 28.134", "C 1.533 0.884 26.248", "Ti 4.673 2.698 32.967", "C 6.144 1.759 34.094", "Ti 3.072 3.586 35.388", "C 4.598 2.655 36.587", "Ti 7.689 4.439 37.850", "Si 4.611 2.661 25.613", "C 4.610 2.661 23.721", "Si 3.071 3.549 23.093", "C 3.070 3.549 21.207", "Si 7.687 4.437 20.572", "C 3.072 3.546 31.305", "Si 7.693 4.441 30.652", "C 7.689 4.439 28.759", "Si 3.074 3.551 28.134", "C 3.073 3.550 26.248", "Ti 6.131 5.245 32.961", "C 7.690 4.440 34.086", "Ti 1.495 0.863 35.388", "C 6.148 5.337 36.584", "Ti 6.151 1.777 37.851", "C 1.530 0.883 39.089", "Ti 4.609 2.661 40.327", "C 3.071 3.552 39.089", "Ti 6.151 5.330 40.327", "C 4.612 0.884 39.089", "Ti 7.691 2.661 40.327", "C 6.148 3.550 39.083", "Ti 9.228 5.328 40.326", "C 6.148 1.773 41.584", "Ti 3.068 3.549 42.813", "C 4.605 2.659 44.080", "Ti 7.678 4.433 45.301", "C 3.064 3.546 46.578", "Ti 6.136 5.320 47.799", "C 7.675 4.431 49.044", "C 7.685 4.437 41.584", "Ti 1.528 0.883 42.813", "C 6.144 5.325 44.080", "Ti 6.139 1.768 45.301", "C 1.525 0.880 46.579", "Ti 4.597 2.654 47.799", "C 6.136 1.766 49.044", "C 3.070 1.772 41.582", "Ti 6.146 3.549 42.810", "C 7.683 2.659 44.080", "Ti 4.600 4.433 45.301", "C 6.142 3.546 46.577", "Ti 9.214 5.320 47.799", "C 4.597 4.431 49.044", "C 4.610 4.437 41.584", "Ti 4.607 0.883 42.813", "C 9.222 5.324 44.079", "Ti 3.062 1.768 45.300", "C 4.603 0.881 46.578", "Ti 7.675 2.654 47.799", "C 3.059 1.766 49.044"]}, "notes_on_the_results": {"warnings": ["On some of the other sites r²SCAN's Fermi level reaches a band edge, which limits their shifts.", "The clean cell has a built-in field, so its band edges are followed to the boundary, and in r²SCAN its barriers change by 0.02 eV for each Å by which that is placed differently.", "In r²SCAN the segregation energy from 4H-SiC changes by −0.75 eV at the lower density, so the main value isn't a lone dopant's.", "In r²SCAN O lies lower inside TiC than on any site that was found at the interface.", "In r²SCAN the segregation energy from TiC changes by +0.28 eV at the lower density, so the main value isn't a lone dopant's."]}, "run_times": ["r²SCAN relaxation in our DFT code, 23 runs (140 atoms): 149 to 622 s each on 16 vCPUs (AMD EPYC, Intel Xeon).", "search of the dopant's sites with the learned potential PET-MAD (140 atoms): 264 s on 16 vCPUs (AMD EPYC).", "r²SCAN single point in our DFT code, 22 runs (140 atoms): 85 to 1,229 s each on 16 vCPUs (AMD EPYC).", "HSE06 single point in our DFT code, 10 runs (140 atoms): 233 to 471 s each on 32 vCPUs (AMD EPYC).", "r²SCAN relaxation in our DFT code, 4 runs (560 atoms): 181 to 2,043 s each on 32 vCPUs (AMD EPYC).", "r²SCAN single point in our DFT code, 4 runs (560 atoms): 313 to 1,154 s each on 32 vCPUs (AMD EPYC).", "r²SCAN band edges of a bulk crystal in our DFT code, 2 runs (8 atoms): 7 s each on 16 vCPUs (AMD EPYC).", "HSE06 band edges of a bulk crystal in our DFT code (8 atoms): 13 s on 16 vCPUs (AMD EPYC)."]}